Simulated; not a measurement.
{"series": "addition to dangling bonds, as the face changes (reaction: SiHCl(g) → SiHCl*; crystal: 4H-SiC; cover of the other sites: H; site: an atom of a step's edge and a top atom bonded to it)", "what_changes": "the face", "about": "These values are gathered from the members' own records, and the series may have further members that aren't given here. A pair of members is compared in the methods that have both. The methods disagree on it if two put it in opposite orders, each by more than any stated margin, and it's otherwise too close to tell if one is within that margin. Signs are counted likewise. A percentage is null where the mean size is within the margin. Agreement between methods doesn't show that they're right.", "quantities": [{"quantity": "the largest rise on the whole way from the reactants to the products, any desorption included, in eV", "methods_and_checks": ["Plane-wave PAW DFT on slabs in the DFT code, with no zero-point terms. A learned potential proposed the structures, r²SCAN+rVV10 converged them, and any other method is a single point on those. This sort of step missed our check against measurements. Against the measured activation energy of acetylene's sticking on Si(001), with zero-point terms added and the lowest of our mechanisms, r²SCAN+rVV10 was 0.50 eV too low (311% of its size). On the same structures the error was 0.48 eV (302%) in HSE06-D3(BJ), 0.41 eV (255%) in rev-vdW-DF2, 0.01 eV (6%) in RPBE. An apparent activation energy of sticking is only a rough measure of the saddle's energy from the gas. RPBE has no dispersion term, so can put a state that dispersion binds, as it does a large adsorbed molecule, far too high. The methods' agreement is therefore also counted without it."], "members": [{"member": "(000-1) with bilayer steps, at an atom of a step's edge and a top atom bonded to it (bare Si and bare C)", "note": "No saddle was found. Its own record lists a doubt. ", "r²SCAN+rVV10": 0.0}, {"member": "(0001) with bilayer steps, at an atom of a step's edge and a top atom bonded to it (bare C and bare Si)", "note": "No saddle was found.", "r²SCAN+rVV10": 0.0}]}]}